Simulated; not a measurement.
{"formula": "Tl3VS4", "space_group": "I-43m", "property": "an insulator's quasiparticle gap, as photoemission measures it", "method": {"name": "G₀W₀, starting from the crystal as relaxed in r²SCAN+rVV10", "program": "dft", "settings": {"start": "HSE06"}, "as_run": ["G₀W₀ from HSE06, by the DFT code, on the structure that r²SCAN+rVV10 relaxed in the DFT code, with the screening's full dependence on frequency and without spin–orbit coupling or phonons."], "by_quantity": ["band gap, least direct gap: G₀W₀ from HSE06"], "in_general": "One step of many-body perturbation theory corrects a starting functional's band edges for screened exchange and correlation. Excitons, phonons and spin–orbit coupling, which usually lower absorption edges, are left out. Started from r²SCAN it averaged 0.1 eV above 24 simple solids' measured gaps, and started from HSE06 0.3, scattering by 0.2. Those tests extrapolated the basis, where this calculation takes the DFT code's correction for it, and their errors needn't hold where compact d or f levels form a band edge. The DFT code calculates the quasiparticle levels. Our own scripts extrapolate them in k-points, apply the DFT code's correction for the incomplete basis, interpolate the corrections onto the crystal's denser bands, and for heavy atoms may estimate spin–orbit coupling from its effect in r²SCAN."}, "notes": ["G₀W₀ from HSE06, by the DFT code, on the structure that r²SCAN+rVV10 relaxed in the DFT code, with the screening's full dependence on frequency and without spin–orbit coupling or phonons."], "caution": "Some of these results are doubtful; see the notes after them.", "values": {"band_gap_by_G₀W₀_from_HSE06_in_eV": 2.85, "least_direct_gap_by_G₀W₀_from_HSE06_in_eV": 2.85, "excess_of_the_least_direct_gap_over_the_band_gap_by_G₀W₀_from_HSE06_in_eV": 0}, "structure": {"cell": {"a": 7.503}, "sites": [["Tl", "6b", 0, 0.5, 0.5], ["V", "2a", 0, 0, 0], ["S", "8c", 0.1657, 0.1657, 0.1657]], "relaxed_in": "r²SCAN+rVV10", "starting_structure": "a measured one from the Crystallography Open Database"}, "notes_on_the_results": {"notes": ["Band gap by G₀W₀: 2.85 eV, direct, at N. Other k-points, in another valley or along a flat band, lie so near an edge in energy that whether the gap is direct is too close to tell. Taken at face value, the valence band is 0.03 eV lower at a point near k = (0.86, 0, 0) than at N. Here k is in the reciprocal axes of the conventional cell.", "In HSE06, G₀W₀'s two edge states lie 2.73 eV apart. With bare exact exchange in place of HSE06's exchange and correlation they would lie 9.9 eV apart, so screening takes back 7.0 eV. The quasiparticles' weights Z are 0.76 at the top and 0.72 at the bottom.", "Convergence: 32 k-points, with the screening and the empty bands cut off at 100 eV, give an unconverged 3.24 eV between the final edge states. Extrapolating the mesh, from 16 and 32 points, changes that by +0.01 eV. The DFT code's own correction for the incomplete basis, taken from two further runs on that finer mesh, one without it and one with it and with the program's own choice of bands and screening cutoff, changes those states' separation by −0.39 eV. The numerical error is about ±0.25 eV, mostly from the basis. That error's share from the basis isn't measured for this crystal, but is taken as 40% of the correction, and at least 0.25 eV.", "The compact d levels of V converge very slowly with the basis in GW, so where they form a band edge, the gap rests on the DFT code's correction for that basis, and may be off by a few tenths of an eV. But its accuracy isn't established for V, where the error may be larger. Spin–orbit coupling narrows r²SCAN's gap by 0.02 eV."], "on_the_method": {"caveats": ["The compact d levels of V converge very slowly with the basis in GW, so where they form a band edge, the gap rests on the DFT code's correction for that basis, and may be off by a few tenths of an eV. But its accuracy isn't established for V, where the error may be larger.", "The numerical error is about ±0.25 eV, mostly from the basis. That error's share from the basis isn't measured for this crystal, but is taken as 40% of the correction, and at least 0.25 eV."], "uncertainty_of_the_calculation": {"band gap": "0.25 eV"}}}, "run_times": {"this_calculation": ["G₀W₀@HSE06 quasiparticle energies with their ground state, 2 runs (8 atoms, 518 bands, 100 eV screening cutoff): 44 s (16 k-points) and 71 s (32 k-points) on 4 vCPUs (AMD EPYC).", "G₀W₀@HSE06 quasiparticle energies without the basis correction, with their ground state (8 atoms, 32 k-points, 518 bands, 100 eV screening cutoff): 64 s on 4 vCPUs (Intel Xeon).", "G₀W₀@HSE06 quasiparticle energies with the basis correction, with their ground state (8 atoms, 32 k-points, 311 bands, 101 eV screening cutoff): 73 s on 4 vCPUs (Intel Xeon).", "r²SCAN+rVV10 single point with band energies (8 atoms, 4×4×4 k-mesh, bands at 3 k-points): 4 s on 4 vCPUs (AMD EPYC).", "r²SCAN single point, 2 runs (8 atoms): 3 s (4×4×4 k-mesh) and 6 s (6×6×6 k-mesh) on 4 vCPUs (AMD EPYC).", "r²SCAN single point with band energies, 2 runs (8 atoms, 4×4×4 k-mesh): 5 s (bands at 16 k-points) and 6 s (bands at 32 k-points) on 4 vCPUs (AMD EPYC).", "r²SCAN+SOC single point with band energies (8 atoms, 4×4×4 k-mesh, with a search for the band edges over many further k-points): 6 s on 16 vCPUs (AMD EPYC).", "Together these used 20 vCPU-minutes."]}}